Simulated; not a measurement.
{"formula": "ScGeO", "space_group": "P4/nmm", "property": "surface energy and work function", "of": {"face": "(1 0 1)", "termination": "GeO, with Sc at 0.46 Å beneath it as cut"}, "method": {"name": "r²SCAN on a slab", "program": "dft", "known_error": "In our r²SCAN tests, work functions were 0.2 eV too low on average and up to 0.7 (37 faces of 16 crystals), and five elements' mean surface energies within 21% of measurement; compounds' are untested."}, "notes": ["The surface stress is rough: in our test on one face of a metal, it went from 0.8 to 1.9 N/m with the mesh and the thickness.", "The cut breaks 6.9 Ge–Ge (2.62 Å), 6.9 Sc–Ge (3.07 Å), 6.9 Sc–O (2.09 Å) and 6.9 Sc–Sc (3.25 Å) bonds per nm², for the two new faces together.", "The slab is bare and stoichiometric. A learned potential (PET-OMat) chose its cut and starting positions, from which r²SCAN relaxed it. A reconstruction may have been missed, and no other thickness was tried."], "caution": "Some of these results are doubtful; see the notes after them.", "values": {"surface_energy_J_per_m2": 0.87, "work_function_eV": 4.3, "tensile_surface_stress_averaged_over_directions_N_per_m": 1.9, "outer_atoms_move_out_from_slab_middle_A": {"Ge": -0.02, "O": -0.02}}, "structure": {"origin_choice": 2, "cell": {"a": 3.71, "c": 6.811}, "sites": [["Sc", "2c", 0.25, 0.25, 0.3596], ["Ge", "2a", 0.75, 0.25, 0], ["O", "2b", 0.75, 0.25, 0.5]], "relaxed_in": "r²SCAN", "starting_structure": "a calculated one from the Alexandria database", "slab": {"atoms": 30, "thickness_A": 16.3, "surface_cell": {"a": 3.71, "b": 7.76, "gamma": 90.0}}}, "ground_state": {"method": "r²SCAN", "program": "dft", "energy_above_hull_meV_per_atom": 88, "magnetic_order": "none"}, "notes_on_the_results": {"notes": ["The final run, on a finer mesh than the relaxation's, leaves forces of up to 0.09 eV/Å, so the moves are rough."]}, "run_times": {"this_property": ["The learned potential PET-OMat, first guess at the structure, which DFT may not use (6 atoms): 9 s on 4 vCPUs (Intel Xeon).", "The learned potential PET-OMat, screening and relaxations of candidate slabs, 3 runs (at most 112 atoms): from 42 s (1 face) to 1.9 min (13 faces) on 16 vCPUs, summing to 3.5 min.", "r²SCAN relaxation in a fixed cell (30 atoms, 50 k-points, cell with vacuum, 5 steps): 30 s on 16 vCPUs (AMD EPYC).", "r²SCAN single point, 2 runs: 13 s (12 atoms, 1,080 k-points) and 32 s (30 atoms, 105 k-points, cell with vacuum) on 16 vCPUs (AMD EPYC).", "r²SCAN single point, 2 runs: 25 s (12 atoms, 1,200 k-points) and 45 s (6 atoms, 2,100 k-points) on 4 vCPUs (Intel Xeon).", "r²SCAN relaxation in a fixed cell, 4 runs (cell with vacuum): from 23 s (12 atoms, 100 k-points, 5 steps) to 49 s (48 atoms, 30 k-points, 6 steps) on 16 vCPUs, summing to 2.1 min.", "r²SCAN single point, 3 runs: from 24 s (6 atoms, 2,250 k-points) to 55 s (12 atoms, 225 k-points, cell with vacuum) on 4 vCPUs (Intel Xeon), summing to 2.0 min.", "r²SCAN single point, 3 runs (cell with vacuum): from 14 s (24 atoms, 120 k-points) to 2.5 min (48 atoms, 60 k-points) on 16 vCPUs, summing to 3.0 min.", "Together these used 2.9 vCPU-hours.", "These runs were for 5 cuts of its faces together."]}}